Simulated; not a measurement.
{"material": "amorphous SiO₂/largely crystalline HfO₂ with an oxide layer of 75% Ga and 25% La", "family": "dipole layers between amorphous silica and largely crystalline hafnia", "design": {"dopant": "Ga", "codopant": "La", "share": 25}, "added_cations_1e14_per_cm2": {"Ga": 5.44, "La": 1.81}, "method": "Learned potentials made this structure. NEP89 quenched the two films, and PET-MAD relaxed them, and then, with every mass set to 25 u, melted the middle of the stack at 5000 K, held it at 3200 K for 4.5 ps, cooled it to 1400 K in 9 ps and then to 100 K, and relaxed it. r²SCAN at 500 eV (PAW, Γ point, dipole correction) then relaxed it for up to 12 steps, towards 0.12 eV/Å. Atoms tagged 0 stayed where the potentials put them, and those tagged 2 moved as one body. The undoped stacks' and crystalline oxides' values were calculated beforehand in the DFT code, with the same PAW files. A threshold shift is the vacuum step of a blank, which is the same stack with a layer of HfO₂, less this stack's.", "check_against_measurements": "This method missed its check: for six elements, differences between mean shifts were 0.32 V off, where 0.25 was allowed and predicting no change gives 0.44. That supports a large change's direction, and not its size. The other quantities are unchecked. No measured shift was compared for Ga.", "limits": "There is no silicon channel, gate metal or fixed charge, and the layer was put at the interface by hand. The potentials have no explicit long-range electrostatics. PET-MAD's energies favour large dipoles more than r²SCAN's do, so it probably exaggerates differences between layers. The slab's free faces can set its gap. The melt's height is fixed by an assumed volume for each oxide, which the added thickness mostly repeats.", "note": "This is one small glass. Its step scatters from glass to glass by 0.6 to 1.2 V, depending on the layer, so only the mean of many is a prediction. A state's shares are as the DFT code divides it among the atoms, and another division would give other shares.", "zero_of_the_shifts": "The blank only adds HfO₂ to HfO₂, which should shift nothing, yet its vacuum step lies 0.26 ± 0.05 V from that of the stack with no layer, for an unknown cause. So the zero of these shifts is unsure by about that much, and those from the blank were mostly more negative than the measured ones. This layer's mean shift is negative from the blank and positive from the stack with no layer, so the calculation doesn't show which way it moves a threshold.", "threshold_shift_of_all_cells_V": {"mean": -0.151, "standard_error": 0.07, "cells": 128, "mean_from_the_stack_with_no_layer": 0.114}, "r2SCAN": {"vacuum_step_hafnia_less_silica_eV": 0.341, "slab_gap_eV": 3.928, "highest_filled_state_shares": {"O": 0.96, "Si": 0.0, "Hf": 0.04, "La": 0.0, "Ga": 0.0}, "lowest_empty_state_shares": {"O": 0.54, "Si": 0.22, "Hf": 0.02, "La": 0.19, "Ga": 0.03}, "threshold_shift_V": -2.131, "largest_force_left_eV_per_angstrom": 0.111, "dopants": {"Ga": {"effective_coordination_number": 4.08, "oxygen_bond_angstrom": 1.866, "share_of_its_oxygens_on_Si": 0.36, "share_of_its_oxygens_on_Hf": 0.73}, "La": {"effective_coordination_number": 5.33, "oxygen_bond_angstrom": 2.402, "share_of_its_oxygens_on_Si": 0.45, "share_of_its_oxygens_on_Hf": 0.55}}, "Si_O_Si_bridges": 40, "oxygens_on_one_Si": 16, "O_O_bonds": 0}, "structure_from_the_learned_potentials": {"cell_angstrom": [10.5, 10.5, 29.0], "elements": "O O Si O Si O Si O O O O Si O Si O O Si O O O O O O Si O O O O Si O O O Si Si Si O O Si O O Si O Si O O Si Si O O Si O Si Si O Si Si O O O O O O O O O O O Si O O Si Si Hf O O Hf O Hf Hf O O O O O O Hf O Hf O O O O O Hf Hf O Hf Hf O O Hf Hf O O Hf Hf Hf O O Hf O Hf O O O O O O Hf Hf O O O Hf O Hf O O O O O O O O O O O O Hf O O O Hf Hf O La Ga O O Ga O O Ga O O O O Ga Ga O O O Ga La", "tags": "11100011000100101010111111001111011110100100110001010000101110011011010122222211221222221121222212211121121121211122221212121121112111112112112111111111111111111111", "positions_angstrom": [[7.249, 2.924, 10.471], [3.258, 5.817, 9.919], [1.167, 0.347, 13.507], [10.055, 2.446, 9.129], [4.059, 4.326, 6.179], [10.076, 6.903, 7.971], [2.69, 6.997, 11.07], [10.239, 0.695, 12.764], [9.13, 8.247, 6.092], [6.52, 6.773, 7.934], [8.006, 0.011, 6.024], [3.494, 9.995, 11.697], [5.602, 4.932, 6.113], [1.937, 6.441, 5.871], [1.364, 7.24, 9.851], [5.473, 0.71, 6.761], [5.574, 6.622, 11.118], [7.048, 4.171, 8.166], [6.836, 7.054, 12.068], [9.766, 10.467, 7.877], [9.095, 0.385, 10.343], [5.524, 7.827, 9.986], [8.239, 5.229, 15.801], [3.641, 1.764, 9.542], [4.862, 2.865, 9.406], [2.288, 0.441, 12.284], [3.003, 5.303, 5.333], [2.064, 6.485, 7.496], [8.932, 0.175, 11.943], [3.489, 10.081, 15.883], [1.182, 4.39, 8.812], [4.194, 6.651, 11.924], [3.913, 1.186, 6.605], [8.273, 7.631, 11.518], [6.228, 3.802, 9.574], [4.474, 9.682, 12.968], [9.379, 6.519, 11.789], [9.46, 9.825, 6.387], [5.922, 5.189, 10.372], [7.665, 1.368, 8.219], [1.809, 9.397, 6.128], [8.124, 7.85, 9.891], [6.841, 5.403, 7.11], [6.835, 9.361, 8.137], [8.618, 9.09, 12.18], [0.8, 3.183, 9.865], [6.793, 7.977, 8.993], [0.389, 10.054, 5.603], [3.007, 0.001, 5.896], [5.675, 2.871, 16.241], [3.948, 2.685, 5.887], [2.542, 5.198, 8.669], [1.074, 7.456, 8.332], [0.328, 6.162, 5.566], [9.141, 1.09, 8.893], [9.542, 6.713, 6.444], [9.657, 2.292, 15.653], [3.537, 4.511, 7.66], [4.084, 0.543, 10.534], [2.978, 4.804, 14.761], [0.365, 3.734, 11.286], [3.166, 1.264, 8.051], [1.465, 8.93, 7.691], [6.073, 6.918, 17.983], [2.929, 8.645, 11.052], [2.218, 7.992, 5.366], [1.054, 9.467, 14.264], [7.095, 2.617, 12.068], [8.254, 5.712, 6.331], [2.268, 2.453, 10.141], [6.946, 0.243, 7.267], [0.182, 2.091, 16.864], [9.775, 8.85, 23.23], [2.772, 2.352, 21.661], [8.02, 4.756, 23.656], [8.024, 0.942, 22.141], [9.77, 2.355, 21.658], [4.522, 0.942, 22.144], [4.497, 8.805, 14.769], [8.018, 1.074, 20.046], [2.772, 7.6, 21.644], [1.023, 9.994, 23.662], [0.119, 8.789, 18.585], [8.026, 9.999, 23.662], [9.774, 5.073, 21.842], [6.274, 8.851, 23.234], [6.272, 10.327, 21.852], [1.025, 6.188, 22.124], [3.178, 7.398, 17.288], [7.582, 3.67, 19.284], [4.52, 9.998, 23.667], [4.731, 6.481, 20.012], [9.778, 7.601, 21.642], [2.774, 3.606, 23.242], [6.273, 3.609, 23.238], [8.021, 2.313, 23.614], [2.776, 0.39, 19.482], [9.772, 3.607, 23.24], [9.775, 10.327, 21.846], [5.489, 6.913, 15.343], [3.958, 5.89, 16.256], [1.518, 6.031, 14.162], [4.525, 2.311, 23.618], [9.77, 5.344, 18.461], [6.132, 5.036, 18.99], [1.023, 0.941, 22.14], [9.76, 3.621, 19.644], [1.046, 6.565, 19.996], [1.023, 7.552, 23.6], [8.622, 3.658, 14.759], [1.024, 4.75, 23.658], [6.22, 1.989, 19.519], [1.167, 3.65, 19.722], [5.001, 3.568, 19.518], [6.273, 5.074, 21.836], [8.026, 7.558, 23.596], [6.268, 2.353, 21.657], [2.775, 5.071, 21.844], [2.886, 7.007, 19.267], [8.024, 6.191, 22.122], [2.995, 7.416, 14.788], [4.525, 4.755, 23.658], [7.763, 6.351, 19.986], [2.773, 8.849, 23.232], [0.884, 0.672, 20.016], [9.507, 10.498, 19.061], [1.019, 2.308, 23.615], [4.593, 0.909, 20.122], [8.62, 0.009, 17.335], [6.13, 1.736, 17.379], [6.275, 7.604, 21.644], [8.341, 8.877, 19.765], [9.844, 2.164, 18.292], [3.148, 5.147, 18.088], [3.107, 1.785, 18.033], [0.994, 0.668, 16.891], [4.527, 7.557, 23.596], [4.267, 2.391, 15.522], [6.481, 8.142, 19.607], [2.773, 10.325, 21.848], [0.561, 6.595, 15.864], [1.31, 3.254, 16.813], [4.524, 6.19, 22.123], [9.665, 7.276, 19.426], [5.494, 4.373, 16.932], [1.36, 8.808, 16.441], [9.563, 6.021, 16.722], [10.386, 4.731, 13.893], [8.61, 7.544, 17.18], [6.84, 10.431, 17.116], [7.697, 1.14, 12.408], [2.923, 9.022, 19.127], [9.723, 4.81, 12.162], [8.178, 3.725, 12.722], [1.727, 6.386, 12.242], [1.853, 1.564, 14.435], [6.336, 9.23, 15.804], [2.362, 3.529, 18.359], [2.779, 1.31, 16.177], [6.048, 9.777, 18.643], [6.818, 2.9, 15.123], [5.569, 2.804, 12.532], [6.927, 7.468, 16.406], [3.486, 2.904, 13.302]]}, "structure_after_r2SCAN": {"cell_angstrom": [10.5, 10.5, 29.0], "elements": "O O Si O Si O Si O O O O Si O Si O O Si O O O O O O Si O O O O Si O O O Si Si Si O O Si O O Si O Si O O Si Si O O Si O Si Si O Si Si O O O O O O O O O O O Si O O Si Si Hf O O Hf O Hf Hf O O O O O O Hf O Hf O O O O O Hf Hf O Hf Hf O O Hf Hf O O Hf Hf Hf O O Hf O Hf O O O O O O Hf Hf O O O Hf O Hf O O O O O O O O O O O O Hf O O O Hf Hf O La Ga O O Ga O O Ga O O O O Ga Ga O O O Ga La", "tags": "11100011000100101010111111001111011110100100110001010000101110011011010122222211221222221121222212211121121121211122221212121121112111112112112111111111111111111111", "positions_angstrom": [[7.228, 2.916, 10.443], [3.22, 5.78, 9.928], [1.086, 0.415, 13.44], [10.055, 2.446, 9.129], [4.059, 4.326, 6.179], [10.076, 6.903, 7.971], [2.674, 7.0, 11.064], [10.148, 0.781, 12.729], [9.13, 8.247, 6.092], [6.52, 6.773, 7.934], [8.006, 0.011, 6.024], [3.417, 10.024, 11.664], [5.602, 4.932, 6.113], [1.937, 6.441, 5.871], [1.362, 7.242, 9.844], [5.473, 0.71, 6.761], [5.563, 6.624, 11.107], [7.048, 4.171, 8.166], [6.82, 7.054, 12.056], [9.766, 10.467, 7.877], [9.046, 0.384, 10.332], [5.516, 7.824, 9.973], [8.153, 5.275, 15.778], [3.629, 1.788, 9.536], [4.851, 2.873, 9.369], [2.152, 0.417, 12.173], [3.003, 5.303, 5.333], [2.064, 6.485, 7.496], [8.856, 0.21, 11.934], [3.374, 10.231, 15.846], [1.155, 4.391, 8.758], [4.18, 6.637, 11.902], [3.913, 1.186, 6.605], [8.251, 7.659, 11.523], [6.214, 3.804, 9.563], [4.38, 9.76, 12.948], [9.369, 6.562, 11.798], [9.46, 9.825, 6.387], [5.903, 5.193, 10.351], [7.665, 1.368, 8.219], [1.809, 9.397, 6.128], [8.117, 7.86, 9.892], [6.841, 5.403, 7.11], [6.835, 9.361, 8.137], [8.561, 9.123, 12.184], [0.786, 3.213, 9.848], [6.793, 7.977, 8.993], [0.389, 10.054, 5.603], [3.007, 0.001, 5.896], [5.558, 3.012, 16.175], [3.948, 2.685, 5.887], [2.525, 5.19, 8.658], [1.074, 7.456, 8.332], [0.328, 6.162, 5.566], [9.141, 1.09, 8.893], [9.542, 6.713, 6.444], [9.548, 2.342, 15.564], [3.537, 4.511, 7.66], [4.044, 0.561, 10.514], [2.864, 4.932, 14.749], [0.343, 3.796, 11.249], [3.166, 1.264, 8.051], [1.465, 8.93, 7.691], [5.936, 7.052, 17.906], [2.946, 8.64, 11.009], [2.218, 7.992, 5.366], [0.946, 9.554, 14.225], [7.032, 2.64, 12.041], [8.254, 5.712, 6.331], [2.268, 2.513, 10.119], [6.946, 0.243, 7.267], [0.044, 2.212, 16.809], [9.603, 9.016, 23.164], [2.6, 2.518, 21.595], [7.848, 4.922, 23.591], [7.852, 1.108, 22.076], [9.598, 2.52, 21.592], [4.35, 1.108, 22.079], [4.376, 8.936, 14.764], [7.853, 1.238, 19.98], [2.6, 7.766, 21.579], [0.851, 10.16, 23.596], [-0.055, 8.94, 18.51], [7.854, 10.164, 23.596], [9.602, 5.239, 21.776], [6.102, 9.017, 23.168], [6.1, 10.493, 21.786], [0.853, 6.354, 22.059], [3.107, 7.572, 17.25], [7.431, 3.816, 19.203], [4.348, 10.164, 23.601], [4.573, 6.658, 19.942], [9.606, 7.766, 21.576], [2.602, 3.772, 23.177], [6.101, 3.775, 23.172], [7.849, 2.478, 23.548], [2.606, 0.558, 19.417], [9.6, 3.772, 23.174], [9.603, 10.493, 21.78], [5.376, 7.06, 15.285], [3.857, 6.038, 16.224], [1.405, 6.154, 14.165], [4.353, 2.476, 23.552], [9.598, 5.495, 18.434], [6.004, 5.191, 18.936], [0.852, 1.107, 22.074], [9.598, 3.746, 19.603], [0.884, 6.732, 19.93], [0.851, 7.718, 23.534], [8.528, 3.736, 14.713], [0.852, 4.916, 23.592], [6.05, 2.152, 19.458], [1.002, 3.802, 19.637], [4.848, 3.74, 19.451], [6.101, 5.24, 21.771], [7.854, 7.724, 23.53], [6.097, 2.519, 21.592], [2.603, 5.236, 21.778], [2.729, 7.166, 19.214], [7.852, 6.357, 22.057], [2.873, 7.537, 14.764], [4.353, 4.921, 23.592], [7.584, 6.509, 19.924], [2.601, 9.015, 23.166], [0.715, 0.835, 19.951], [9.338, 10.642, 19.006], [0.847, 2.473, 23.549], [4.427, 1.063, 20.054], [8.458, 0.17, 17.285], [5.982, 1.888, 17.324], [6.103, 7.769, 21.578], [8.168, 9.027, 19.698], [9.694, 2.314, 18.218], [2.988, 5.308, 18.026], [2.971, 1.954, 17.967], [0.881, 0.804, 16.841], [4.355, 7.723, 23.53], [4.155, 2.521, 15.458], [6.306, 8.286, 19.545], [2.601, 10.491, 21.783], [0.426, 6.73, 15.831], [1.157, 3.39, 16.733], [4.352, 6.355, 22.057], [9.501, 7.431, 19.363], [5.359, 4.508, 16.859], [1.255, 8.939, 16.425], [9.434, 6.132, 16.684], [10.314, 4.792, 13.876], [8.474, 7.659, 17.109], [6.684, 10.59, 17.063], [7.598, 1.15, 12.381], [2.706, 9.189, 19.06], [9.687, 4.839, 12.145], [8.118, 3.755, 12.667], [1.708, 6.398, 12.229], [1.795, 1.645, 14.323], [6.213, 9.388, 15.742], [2.205, 3.686, 18.284], [2.659, 1.453, 16.122], [5.874, 9.906, 18.561], [6.705, 3.007, 15.058], [5.498, 2.859, 12.453], [6.802, 7.636, 16.348], [3.415, 3.084, 13.278]]}, "run_times": ["melt and quench of 2 cells with the learned potential PET-MAD, 64 runs (164 atoms): 2,254 to 5,695 s each on 4 vCPUs (AMD EPYC, Intel Xeon).", "r²SCAN relaxation, 128 runs (164 atoms): 129 to 1,368 s each on 16 vCPUs (AMD EPYC, Intel Xeon).", "HSE06 single point, 4 runs (164 atoms): 398 to 776 s each on 16 vCPUs (AMD EPYC)."]}